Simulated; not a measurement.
{"formula": "ErFe5P3", "space_group": "Pnma", "property": "altermagnetism and spin splitting", "method": {"name": "r²SCAN", "program": "Our DFT code and BoltzTraP2 26.3.1", "known_error": "Its classing of a given order agreed with a second analysis for all 137 antiferromagnets in our tests, and r²SCAN overstated the largest splitting by 40% in the one metal that we set against photoemission (Yang et al., arXiv:2405.12575)."}, "notes": ["The class leaves out the moments of the 4f electrons that are held in the core, and so holds only while those have no order of their own.", "The remaining notes are on the crystal's structure and ground state.", "Er is calculated as trivalent, with its 4f electrons held in the core, so their moment and levels are left out. Its PAW file is pslibrary's, regenerated with an added f projector that was set by agreement with VASP.", "r²SCAN puts the magnetic metals Cr, Fe and Co too low in energy beside many of their compounds, so one that has been made can seem unstable, most of all where that element is among its competing phases.", "r²SCAN can give a metal moments that are too large, or that the real one lacks, and can choose the wrong order."], "structure": {"cell": {"a": 12.247, "b": 3.606, "c": 10.703}, "sites": [["Er", "4c", 0.2079, 0.25, 0.0867], ["Fe", "4c", 0.1832, 0.25, 0.789], ["Fe", "4c", 0.1903, 0.25, 0.38], ["Fe", "4c", 0.4349, 0.25, 0.9632], ["Fe", "4c", 0.4763, 0.25, 0.2202], ["Fe", "4c", 0.4959, 0.25, 0.5891], ["P", "4c", 0.1165, 0.25, 0.5877], ["P", "4c", 0.3782, 0.25, 0.7615], ["P", "4c", 0.3795, 0.25, 0.4123]], "relaxed_in": "r²SCAN", "starting_structure": "a calculated one from the Materials Project"}, "values": {"is_altermagnet_without_4f_moments": true, "largest_spin_moment_within_a_sphere_without_4f_moments_μB": 2.89, "wave_type": "d", "mean_splitting_in_the_top_1_eV_of_filled_states_eV": 0.023, "mean_splitting_in_the_bottom_1_eV_of_empty_states_eV": 0.015, "largest_splitting_in_those_filled_states_eV": 0.14, "largest_spin_polarisation_of_a_current_percent": 9, "is_clearly_below_other_sorts_of_order": null, "best_other_order_less_best_altermagnet_meV_per_magnetic_atom": 26}, "ground_state": {"method": "r²SCAN", "program": "our DFT code", "energy_above_hull_meV_per_atom": 10, "magnetic_order_without_4f_moments": "antiferromagnetic"}, "notes_on_the_results": {"notes": ["In the calculated order, spins are parallel out to 2.76 Å, and opposed in all of the Fe3–Fe4 pairs at 2.80 Å and in all of the Fe2–Fe4 pairs at 2.83 Å. An element's sites are numbered as they come in the structure. The real crystal's pattern can be another.", "It is an altermagnet, of d-wave type. No translation or inversion takes one spin's atoms to the other's, but a twofold screw rotation does. So the two spins' bands are split, with a sign that changes across two surfaces through Γ. Of the orders that were searched, the best that isn't an altermagnet lies 52 meV per Fe higher. An order that alternates from cell to cell is no altermagnet. For each of the 7 distinct ways to double the cell, the one that is most like this order was also run, with no atom moved from this order's own relaxed structure. The lowest of those, which alternates across the (100) planes, lies 26 meV per Fe higher. The energy that is given for the best other order counts the lowest of the doubled cells too.", "The splittings leave out spin–orbit coupling, and are between each band and the same band of the other spin at its k-point. A mean splitting is over a mesh of 251 k-points that is skewed to keep off the planes where symmetry allows no splitting. The largest splitting found in the top 1 eV of the filled states is 0.14 eV, between −0.52 and −0.38 eV from the Fermi level, at a point near k = (0.33, 0.13, 0.2). Bands are paired in order of energy, which understates a splitting where they cross. By BoltzTraP2, at 300 K and with one relaxation time for both spins, a current is polarised by up to 9%, one way along [1 0 1] and the other way along [1 0 −1]. Here k is in the reciprocal axes of the conventional cell."]}, "run_times": {"this_property": ["Our DFT code, r²SCAN single point with band energies (36 atoms, 180 k-points, bands at 125 k-points, spin-polarised): 4.5 min on 16 vCPUs (Intel Xeon).", "BoltzTraP2, band interpolation and Boltzmann transport for one spin (36 atoms, 18 bands, 128 irreducible k-points): 3 s on 16 vCPUs (Intel Xeon).", "Our DFT code, r²SCAN single point, 8 runs (spin-polarised): from 34 s (36 atoms, 96 k-points) to 8.1 min (72 atoms, 48 k-points) on 16 vCPUs, summing to 26 min.", "Together these used 8.0 vCPU-hours."]}}